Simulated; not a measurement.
{"formula": "EuHBr", "space_group": "P4/nmm", "property": "refractive index and optical absorption", "method": {"name": "r²SCAN by independent particles, moved to HSE06's gap, without excitons, local fields, phonons or spin–orbit coupling", "program": "dft", "known_error": "We have no test on magnets, and in our tests on 54 other crystals with direct gaps over 1.2 eV, it missed the refractive index measured below the gap by 3% on average."}, "notes": ["The onsets share the error of HSE06's gap. In our tests on three rock-salt chalcogenides of divalent europium, HSE06's gap was 1 to 1.5 eV narrower than the measured one, and we have no test on its other compounds.", "The remaining notes are on the crystal's structure and ground state.", "r²SCAN can make the volume of a compound of divalent Eu 5% too small.", "r²SCAN puts europium's filled 4f states too high, so the real gap may be much wider than r²SCAN's.", "r²SCAN can choose the wrong magnetic order, or give one to a crystal that really has none."], "caution": "Some of these results are doubtful; see the notes after them.", "values": {"refractive_index_at_long_wavelengths": 2.05, "electronic_permittivity": 4.21, "refractive_index_at_589_nm": 2.16, "refractive_index_at_589_nm_by_polarisation": {"across c": 2.18, "along c": 2.13}, "birefringence_at_long_wavelengths": 0.031, "birefringence_at_589_nm": 0.052, "abbe_number": null, "onset_of_direct_absorption_at_1_per_μm_eV": 2.58, "onset_above_band_gap_eV": 0.09, "onset_of_direct_absorption_at_10_per_μm_eV": 3.18, "direct_absorption_at_589_nm_per_μm": 0, "efficiency_of_an_ideal_solar_cell_0.5_μm_thick_by_direct_absorption_percent": 10.3}, "structure": {"origin_choice": 2, "cell": {"a": 4.138, "c": 7.271}, "sites": [["Eu", "2c", 0.25, 0.25, 0.1841], ["H", "2a", 0.75, 0.25, 0], ["Br", "2c", 0.25, 0.25, 0.6541]], "relaxed_in": "r²SCAN", "starting_structure": "a calculated one from the Open Quantum Materials Database"}, "ground_state": {"method": "r²SCAN", "program": "dft", "energy_above_hull_meV_per_atom": 0, "magnetic_order": "ferromagnetic"}, "notes_on_the_results": {"notes": ["Every transition is moved up by 1.85 eV, which makes the least direct gap 2.55 eV, as in HSE06. The band gap in HSE06 is 2.48 eV, and without phonons nothing is absorbed between the two.", "The transition across r²SCAN's least direct gap, at Z, is weak: its Kane energy 2|p|²/m is 0.19 eV, as a mean over polarisations (0.29 across c and 0.00 along c). That is summed over the 2 transitions within about 0.03 eV of the lowest. No transition at that point up to 3.0 eV higher has a mean Kane energy of 1 eV.", "Some polarisation reaches 1 per μm at 2.56 eV, and at 3.05 eV all of them do, a spread of 0.49 eV. By axis, it is first reached at 2.56 eV across c and 3.05 eV along c.", "Up to 10 eV, the mean ε₂, smoothed, has peaks of 2.9 at 3.7 eV and 6.0 at 8.4 eV.", "The mean index rises by 0.1706 from 656 to 486 nm, for an Abbe number of 6.8, which doesn't count, since the crystal absorbs at or near those wavelengths.", "Sunlight (AM1.5G) offers 6.4 mA/cm² above the band gap of 2.48 eV, of which a film 500 nm thick on a mirror, with no reflection at its front, absorbs 5.1 by direct transitions. With only the radiative loss of a perfect absorber with that gap, a film's efficiency would be 10.3%. That is as uncertain as the absorption near the edge.", "The shift exceeds the gap that it corrects, so the strength of the absorption near the edge is uncertain. Where that absorption is strong, the index is uncertain too, even at long wavelengths. In a magnet one shift for all transitions is crude, and those within an ion's own shell, which colour many such crystals, are missing. r²SCAN misplaces the f levels of Eu, so the transitions from or to them are unreliable."]}, "run_times": {"this_property": ["HSE06 single point with band energies (6 atoms, 75 k-points, bands at 8 k-points, spin-polarised): 20 s on 16 vCPUs (AMD EPYC).", "r²SCAN single point with independent-particle optics, 2 runs (6 atoms, 512 k-points, spin-polarised): 44 s (1 k-point for the optics, 34 empty bands) and 3.0 min (49 empty bands) on 4 vCPUs (AMD EPYC).", "Together these used 20 vCPU-minutes."]}}